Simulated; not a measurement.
{"formula": "MgZn2Se3", "space_group": "Cc", "property": "self-trapping of a carrier as a small polaron", "of": {"carrier": "electron"}, "method": {"name": "r²SCAN supercell at one k-point, searched from several distortions in PBEsol, with the carrier's self-interaction avoided by taking its energy from an orbital of the distorted, neutral cell and its forces from a run with a twentieth of it", "program": "VASP 6.6.1, with our DFT code for the permittivities", "known_error": "In 34 cases in oxides and halides, of which only three were free holes, it agreed with measurement on whether a carrier traps itself."}, "notes": ["A starting distortion around a single atom was calculated for Zn, and for no other element.", "Only a few of the crystal's bonds and sites were distorted, so a trap elsewhere isn't ruled out.", "The remaining notes are on the crystal's structure and ground state.", "The gap in r²SCAN is typically 20 to 30% too narrow, by our tests."], "values": {"trapping_energy_eV": 0.0}, "structure": {"cell": {"a": 7.051, "b": 12.238, "c": 7.042, "beta": 109.34}, "sites": [["Mg", "4a", 0, 0.0856, 0], ["Zn", "4a", 0.0007, 0.2527, 0.5005], ["Zn", "4a", 0.0019, 0.4172, 0.0005], ["Se", "4a", 0.37, 0.411, 0.1162], ["Se", "4a", 0.3714, 0.2432, 0.629], ["Se", "4a", 0.3861, 0.0824, 0.1296]], "relaxed_in": "r²SCAN", "starting_structure": "a calculated one from the Alexandria database"}, "ground_state": {"method": "r²SCAN", "program": "our DFT code", "energy_above_hull_meV_per_atom": 13, "magnetic_order": "none"}, "notes_on_the_results": {"notes": ["The supercell has 48 atoms, and its images lie 10.8 Å apart. In that cell, at one mean-value k-point, away from Γ, VASP relaxed three starting distortions with PBEsol, in which none bound the electron, and then the likeliest of them with r²SCAN. In r²SCAN, at that k-point, the undistorted cell's lowest empty orbital is 55% on Se and 41% on Zn, counting only what lies within spheres about the atoms, which would miss much of it if it is s-like.", "No self-trapped electron was found. From the likeliest starting structure it spread too far to count as localised in both functionals, even when the forces that it exerts on the atoms were artificially increased. So the trapping energy is given as 0. A large polaron, wider than the cell, isn't ruled out."]}, "run_times": {"this_property": ["Our DFT code, r²SCAN single point (12 atoms, 36 k-points): 13 s on 4 vCPUs (AMD EPYC).", "Our DFT code, r²SCAN DFPT Γ-point phonons, permittivity and Born charges with their ground state (12 atoms, 60 k-points, 5×5×5 k-mesh for the density and further k-points of its own for the field's response): 1.8 min on 16 vCPUs (AMD EPYC).", "pydefect, finite-size charge corrections: 4 s on 4 vCPUs (AMD EPYC)."]}}